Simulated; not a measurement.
{"formula": "Ce2CoZrS5", "space_group": "Cmc2_1", "property": "relaxed structure and formation energy", "method": {"name": "r²SCAN", "program": "dft", "known_error": "On magnetic metals in our tests, it missed measured formation enthalpies by 0.08 eV per atom and volumes by 2% on average. Its competing phases and elements may have used any of our builds. Put on one zero, their energies agreed within 0.13 meV per atom in nine of ten, but about one magnetic run in fifty ended in another state."}, "notes": ["A learned potential took the relaxation's first steps, and DFT finished it. No distortion of lower symmetry was looked for, except any that an order of spins or orbitals brings, so the crystal may be unstable against one.", "The hull is built from a list of measured and predicted phases of these elements, in the same method. Most of those were relaxed by a learned potential and then loosely by DFT, which in a few left the potential's cell as it was.", "In our tests the cohesive energies of 22 transition metals missed by 0.4 eV per atom on average, and a compound carries its elements' errors in proportion.", "A label such as Ce1 counts that element's sites, in the structure's order.", "Our list of phases has no other structure of this formula, so none was compared.", "r²SCAN leaves the 4f electron of trivalent Ce at the Fermi level, which can make an insulator a metal. A partly filled 4f shell has several states in r²SCAN, and a calculation can end in one that is up to 0.1 eV per atom above the lowest.", "r²SCAN can give a metal moments that are too large, or that the real one lacks, and can choose the wrong order.", "The moment on Ce is the spin alone, without the orbital moment, which opposes the spin and is usually larger.", "r²SCAN puts the magnetic metals Cr, Fe and Co too low in energy beside many of their compounds, so this crystal's energy above the hull may be too high."], "caution": "Some of these results are doubtful; see the notes after them.", "structure": {"cell": {"a": 3.874, "b": 16.481, "c": 11.625}, "sites": [["Ce", "4a", 0, 0.1243, 0], ["Ce", "4a", 0, 0.1177, 0.3727], ["Co", "4a", 0, 0.4372, 0.1174], ["Zr", "4a", 0, 0.1856, 0.6895], ["S", "4a", 0, 0.0361, 0.7102], ["S", "4a", 0, 0.2983, 0.3453], ["S", "4a", 0, 0.3086, 0.0374], ["S", "4a", 0, 0.3477, 0.6873], ["S", "4a", 0, 0.5022, 0.9451]], "relaxed_in": "r²SCAN", "before_relaxation": {"source": "a calculated one from the Alexandria database", "space_group": "Cmc2_1", "cell": {"a": 3.733, "b": 16.195, "c": 11.643}, "sites": [["Ce", "4a", 0, 0.1095, 0], ["Ce", "4a", 0, 0.1241, 0.3536], ["Co", "4a", 0, 0.4392, 0.0769], ["Zr", "4a", 0, 0.1747, 0.6745], ["S", "4a", 0, 0.0191, 0.6708], ["S", "4a", 0, 0.3079, 0.3359], ["S", "4a", 0, 0.3088, 0.0197], ["S", "4a", 0, 0.3399, 0.6744], ["S", "4a", 0, 0.4985, 0.9083]]}}, "values": {"formation_energy_eV_per_atom": -1.91, "energy_above_hull_meV_per_atom": 72, "cohesive_energy_eV_per_atom": 5.59, "band_gap_eV": 0.0, "states_at_fermi_level_per_eV_per_atom": 0.2, "unenhanced_sommerfeld_coefficient_mJ_per_K2_per_mol_of_atoms": 0.46, "density_g_per_cm3": 5.29, "volume_Å3_per_atom": 20.62, "magnetic_order": "ferrimagnetic", "kind_of_order_is_decided_in_this_method": false, "net_moment_μB_per_formula_unit": 0.07, "dimensions_of_bonding": 3, "is_polar": true, "nearest_neighbours_Å": {"Co–S": 2.26, "Zr–S": 2.48, "Ce–S": 2.87}, "neighbours": {"Ce1": "9 S (7 at 2.87 to 3.07 and 2 at 3.60 to 3.67 Å)", "Ce2": "8 S at 2.89 to 3.16 Å", "Co": "4 S (2 at 2.26, 1 at 2.27 and 1 at 2.31 Å) and 2 Zr at 2.92 Å [CoS₄ tetrahedron, angles 94 to 118°]", "Zr": "6 S at 2.48 to 2.67 Å and 2 Co at 2.92 Å [ZrS₆ octahedron, angles 85 to 96°]", "S1": "2 Co at 2.26 Å, 1 Zr at 2.48 Å and 3 Ce (1 at 3.16, 1 at 3.60 and 1 at 3.67 Å)", "S2": "2 Zr at 2.66 Å (93° apart) and 3 Ce (2 at 2.94 and 1 at 2.99 Å)", "S3": "1 Co at 2.31 Å, 2 Zr at 2.62 Å and 3 Ce (2 at 2.98 and 1 at 3.07 Å)", "S4": "1 Zr at 2.67 Å and 4 Ce at 2.95 Å", "S5": "1 Co at 2.27 Å and 4 Ce (2 at 2.87 and 2 at 2.89 Å)"}, "shortest_distances_of_other_pairs_Å": {"Ce–Co": 3.56, "Ce–Zr": 3.75, "Ce–Ce": 3.87, "Co–Co": 3.87, "Zr–Zr": 3.87}, "lowest_mixture_of_other_formulas": [{"formula": "Ce2ZrS5", "space_group": "Pnma", "share_of_atoms": 0.889, "formation_energy_eV_per_atom": -2.23, "structure_is_from": "the Materials Project"}, {"formula": "Co", "share_of_atoms": 0.111}], "energy_above_that_mixture_meV_per_atom": 72}, "notes_on_the_results": {"notes": ["The states at the Fermi level are averaged over about 0.1 eV. Its bands overlap so little that this average may be what gives it most of them, so they and the Sommerfeld coefficient are only rough.", "Another order lies about as low in the rougher runs, and the net moment is small, so the kind of order isn't decided.", "The crystal's relaxation moved far from the starting structure.", "Through its 9 S, Ce1 shares faces with 4 Ce and 1 Zr, edges with 2 Ce, 2 Co and 2 Zr, and corners with 6 Ce, 3 Co and 3 Zr. Through its 8 S, Ce2 shares faces with 4 Ce, edges with 2 Ce, 2 Co and 3 Zr, and corners with 4 Ce, 2 Co and 3 Zr. Through its 4 S, Co shares edges with 4 Ce and 2 Zr, and corners with 5 Ce and 2 Co (Co–S–Co 118°). Through its 6 S, Zr shares a face with 1 Ce, edges with 5 Ce, 2 Co and 2 Zr, and corners with 6 Ce.", "The formation energy is relative to fcc Ce, ferromagnetic fcc Co (lower in r²SCAN than its usual form), ω-Zr (lower in r²SCAN than its usual form) and orthorhombic S₈.", "In its magnetic order, a distortion shifts atoms by up to 0.08 Å, which is averaged out in the structure that is given. Before that averaging, Ce2 has 8 S at 2.88 to 3.16 Å; half of Ce1 has 9 S (7 at 2.86 to 3.08 and 2 at 3.60 to 3.66 Å) and half has 9 S (7 at 2.87 to 3.06 and 2 at 3.60 to 3.68 Å).", "It has no gap, as the valence and conduction bands overlap, by at least 0.15 eV.", "Its bands, in r²SCAN, touch or overlap only slightly, and that functional can close a real gap."]}, "run_times": {"relaxation_and_ground_state": ["The learned potential PET-OMat, first guess at the structure, which DFT may not use (18 atoms): 18 s on 4 vCPUs (Intel Xeon).", "r²SCAN single point (18 atoms, 24 k-points, spin-polarised): 6.1 min on 4 vCPUs (Intel Xeon).", "r²SCAN single point, 55 runs (spin-polarised): from 1.8 min (18 atoms, 144 k-points, light settings) to 42 min (36 atoms, 72 k-points, light settings) on 16 vCPUs, summing to 9.5 h.", "r²SCAN single point, 4 runs (36 atoms, spin-polarised): from 32 min to 2.0 h (both of those: 120 k-points) on 32 vCPUs (Intel Xeon), summing to 3.9 h.", "r²SCAN relaxation, 2 runs (18 atoms, spin-polarised): 9.8 min (120 k-points, 10 steps) and 23 min (240 k-points, 9 steps) on 16 vCPUs (Intel Xeon).", "r²SCAN relaxation, 3 runs (36 atoms, 60 k-points, spin-polarised): from 76 min to 2.3 h (both of those: 12 steps) on 32 vCPUs (Intel Xeon), summing to 5.0 h.", "r²SCAN single point (18 atoms, 144 k-points, light settings): 23 s on 4 vCPUs (AMD EPYC).", "r²SCAN single point, with its SCF unconverged, 6 runs (spin-polarised): from 3.0 min (18 atoms, 120 k-points, light settings) to 42 min (36 atoms, 120 k-points) on 16 vCPUs, summing to 2.0 h.", "r²SCAN relaxation, with its SCF unconverged, 3 runs (36 atoms, 60 k-points, spin-polarised): 4.4 to 8.7 min each on 16 vCPUs (AMD EPYC), summing to 19 min.", "r²SCAN single point with band energies, with its SCF unconverged, 8 runs (36 atoms, 120 k-points, spin-polarised): from 27 min to 89 min (both of those: bands at 15 k-points) on 16 vCPUs, summing to 7.4 h.", "r²SCAN single point with band energies, 4 runs (36 atoms, 120 k-points, spin-polarised): from 71 min (bands at 115 k-points) to 1.7 h (bands at 44 k-points) on 32 vCPUs, summing to 5.5 h.", "Together these used 777 vCPU-hours."]}}